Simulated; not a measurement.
{"formula": "CoPd3", "space_group": "Pmm2", "property": "magnetocrystalline anisotropy and orbital moments", "method": {"name": "r²SCAN with spin–orbit coupling, in the projected form, by second variation, summed by tetrahedra", "program": "dft", "known_error": "On 20 ferromagnetic metals in our tests, given their measured structures and orders, it had the measured easy direction for 16 and the anisotropy constant within a factor of two for 10, but another order can reverse its sign. r²SCAN has no unique form for spins that can tilt. On 60 random magnets with small cells, in the DFT code but with smearing, older PAW data and coarser k-meshes, the spin–orbit part in its multicollinear form, which we trust less, differed from the projected form's by a median of 21%, and had the other sign for 6. In the projected form, second variation came within 10% of self-consistent runs for 56 of the 58 of those that had both."}, "notes": ["The anisotropy field is 2K/M, the magnetic hardness is √(K/μ₀M²), and the bound on the energy product is for a coercivity as large as that field.", "The anisotropy is for 0 K, and includes the dipolar energy. We haven't tested the orbital moments against measurements.", "An element's sites are numbered as they come in the structure.", "The remaining notes are on the crystal's structure and ground state.", "r²SCAN puts the magnetic metals Cr, Fe and Co too low in energy beside many of their compounds, so one that has been made can seem unstable, most of all where that element is among its competing phases.", "r²SCAN can give a metal moments that are too large, or that the real one lacks, and can choose the wrong order."], "caution": "The crystal's structure or ground state is in some doubt; see the notes after the results.", "values": {"anisotropy_constant_MJ_per_m3": 0.98, "anisotropy_energy_meV_per_magnetic_atom": 0.35, "easy_axis": "b", "hard_axis": "a", "direction_is_clear_of_the_k_point_error": true, "anisotropy_field_T": 4.0, "magnetic_hardness_parameter": 1.8, "bound_on_the_energy_product_kJ_per_m3": 75, "spin_magnetisation_T": 0.62, "orbital_moments_μB": {"spins along b": {"Co": 0.093, "Pd1": 0.028, "Pd2": 0.03, "Pd3": 0.033}, "spins along c": {"Co": 0.1, "Pd1": 0.025, "Pd2": 0.033, "Pd3": 0.027}}}, "measured": ["Measured on Co0.25Pd0.75 (alloy, Fm-3m): magnetic anisotropy constant 0.07 MJ/m³ (perpendicular film anisotropy Ku = MsHk/2, 50 nm sputtered film on MgO seed, nominal composition, approximate).", "Measured on Pd3Co (phase not stated): saturation moment per atom 0.85 μB (extrapolated to 0 K and infinite field, magnetic induction).", "Measured on CoPd3 (alloy, Fm-3m): saturation moment per atom 0.85 μB (magnetic induction)."], "structure": {"cell": {"a": 2.736, "b": 4.425, "c": 4.719}, "sites": [["Co", "1a", 0, 0, 0], ["Pd", "1b", 0, 0.5, 0.3193], ["Pd", "1c", 0.5, 0, 0.4951], ["Pd", "1d", 0.5, 0.5, 0.8282]], "relaxed_in": "r²SCAN", "starting_structure": "a calculated one from the Alexandria database"}, "ground_state": {"method": "r²SCAN", "program": "dft", "energy_above_hull_meV_per_atom": 61, "magnetic_order": "ferromagnetic"}, "notes_on_the_results": {"notes": ["Spin–orbit coupling is added to the collinear state by second variation. In r²SCAN the spin moments within atomic spheres are Co 2.33, Pd1 0.24, Pd2 0.29, Pd3 0.28 μB.", "The easiest direction is b. Spins along c cost 0.349 meV per magnetic atom more, and along a, the hardest, 0.660. The barrier between the first two is K = 0.98 MJ/m³, to within about 0.13 from the k-points and how they are summed.", "In meV per magnetic atom, the energy along c less that along b is made of +0.286 from spin–orbit coupling in second variation with smearing, +0.061 from removing the smearing and +0.002 from the dipolar fields between the atoms (without a sample's shape). Half the change in each element's spin–orbit energy is Co −0.056, Pd +0.346. That splits what two elements cause together equally between them, and would add up to the first part if second order were exact.", "Orbital moments are means over a site's atoms, projected on orthogonalised (Löwdin) atomic orbitals, in second variation, and positive where parallel to the atom's spin.", "The dipolar part is summed over the spin density of the run without spin–orbit coupling. It leaves out each atom's field on itself, taking an atom to be all the points that lie nearest to it.", "In its projected form, r²SCAN sees the spin density only along the direction that is being tested, so a tilt of the spins away from that direction has no exchange field.", "The finest k-mesh has 18,522 points. The directions' energies are summed on it by tetrahedra, which have no smearing but converge more slowly with the k-mesh. The density, the spin and orbital moments and the elements' shares have a Gaussian smearing of 0.1 eV. The PAW data and the cutoff, of 561 eV, are the defaults of the DFT code.", "The remaining notes are on the crystal's structure and ground state.", "Another structure of this formula, one from Alexandria in space group P4/mmm, lies 57 meV per atom below the crystal."]}, "run_times": {"this_property": ["r²SCAN single point (4 atoms, 686 k-points, spin-polarised): 30 s on 4 vCPUs (Intel Xeon).", "NumPy and SciPy, dipolar sum over the spin density: 2 s on 4 vCPUs (Intel Xeon).", "r²SCAN single point with force-theorem magnetic anisotropy, continued from the converged state, 2 runs (4 atoms, 686 k-points, spin-polarised): 3.7 min (5,488-point k-mesh for the non-self-consistent bands) and 8.5 min (18,522-point k-mesh for the non-self-consistent bands) on 4 vCPUs (Intel Xeon).", "Together these used 51 vCPU-minutes."]}}